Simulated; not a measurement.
{"formula": "Mg3In2Sn", "space_group": "Cmmm", "property": "electric field gradients and quadrupole couplings", "method": {"name": "r²SCAN", "program": "dft", "known_error": "In our tests on 74 crystals, 83 quadrupole couplings of various elements lay typically 10% from the measured ones, and within 25% four times in five, though small ones can be far off."}, "notes": ["The gradients are for atoms at rest. Vzz is the tensor's principal value of largest size. A coupling is the size of eQVzz/h, for the isotope's tabulated quadrupole moment Q (Stone, IAEA, INDC(NDS)-0833, 2021). A site's number counts its element's sites in the structure's order.", "Spin–orbit coupling is left out, which can move the gradients at and beside In and Sn. In our tests it moved some heavy elements' by next to nothing, and Bi's in Bi₂Se₃ by over half."], "caution": "Some of these results are doubtful; see the notes after them.", "structure": {"cell": {"a": 5.315, "b": 15.973, "c": 3.298}, "sites": [["Mg", "2a", 0, 0, 0], ["Mg", "4i", 0, 0.3379, 0], ["In", "4j", 0, 0.173, 0.5], ["Sn", "2c", 0.5, 0, 0.5]], "relaxed_in": "r²SCAN", "starting_structure": "a calculated one from the Alexandria database"}, "values": {"sites": {"Mg1": {"Vzz_1e21_V_per_m2": 0.42, "asymmetry": 0.68, "isotope": "25Mg", "quadrupole_coupling_size_MHz": 2.04, "highest_NQR_line_MHz": 0.569}, "Mg2": {"Vzz_1e21_V_per_m2": -0.43, "asymmetry": 0.7, "isotope": "25Mg", "quadrupole_coupling_size_MHz": 2.07, "highest_NQR_line_MHz": 0.575}, "In": {"Vzz_1e21_V_per_m2": -1.35, "asymmetry": 0.39, "Vzz_axis": "along c (towards a neighbouring In)", "isotope": "115In", "quadrupole_coupling_size_MHz": 25.3, "highest_NQR_line_MHz": 4.16}, "Sn": {"Vzz_1e21_V_per_m2": 6.11, "asymmetry": 0.37}}}, "ground_state": {"method": "r²SCAN", "program": "dft", "energy_above_hull_meV_per_atom": 96, "magnetic_order": "none"}, "notes_on_the_results": {"notes": ["At In, a coarser mesh of k-points changes the gradient by 18%.", "By Löwdin's projections, In's p orbital along the axis of Vzz holds 0.86 electrons, and the two across it 0.92 each on average. These counts move charge from anions to cations, so they compare only between sites with like neighbours, and to about 0.03 electron. In our tests an imbalance of under 0.2 electron followed the gradient poorly.", "At Mg1, Mg2 and Sn, a coarser mesh of k-points may change the gradient by up to a quarter, or by 0.04 × 10²¹ V/m² where it is small.", "The remaining notes are on the crystal's structure and ground state.", "Another structure of this formula, one from Alexandria in space group P4/mmm, lies 27 meV per atom below the crystal."]}, "run_times": {"this_property": ["r²SCAN single point with electric field gradients (6 atoms, 2,880 k-points): 14 s on 16 vCPUs (AMD EPYC).", "r²SCAN single point with electric field gradients (6 atoms, 1,296 k-points): 38 s on 4 vCPUs (Intel Xeon).", "r²SCAN single point (6 atoms, 640 k-points): 24 s on 4 vCPUs (Intel Xeon).", "Together these used 7.9 vCPU-minutes."]}}